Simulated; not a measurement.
{"step": "AlH(CH3)2F* + IrF5* → Ir(CH3)F5* + AlH(CH3)F*", "face": "IrAl(110)", "about": "Part of a network of reactions for the thermal atomic layer deposition of IrAl on itself. The slab was cut from the crystal at rev-vdW-DF2's lattice (a = 3.006 Å), and is 6.5 Å thick, with its lowest 50% of atoms held and Al and Ir outermost. In rev-vdW-DF2 it had the lowest surface energy, by only 1 to 3%, of 8 endings of 5 low-index faces that aren't polar, each in its smallest cell, at chemical potentials midway between those of the film's equilibria with its two neighbouring solids. In rev-vdW-DF2's tests of this slab with Cl, CO and an adatom, a finer k-mesh than the energies' moved an energy of adsorption by up to 0.04 eV (2.2%), a wider cell (where the site was the same) by 0.02 eV (1.0%), and more held layers by 0.08 eV (4.1%), where the percentages are of those energies' mean size.", "method": "Plane-wave PAW DFT in our DFT code. rev-vdW-DF2 made the structures and vibrations, from starts that learned potentials proposed, and r²SCAN+rVV10, optB88-vdW and RPBE are single points on those structures. optB88-vdW is close kin to rev-vdW-DF2, so their agreement shows little, and RPBE has no dispersion, so it binds large fragments too weakly. A star marks what is adsorbed. Each fragment is alone in its cell on a clean face, where a film that grows is crowded and rough. Energies are electronic, with no zero-point energy unless they say so. The slab is Al56Ir56, with its lowest 56 atoms held, in a cell of 1.79 nm² by 25 Å, with a dipole correction. Its k-mesh is 2×2 shifted for structures and 2×2 shifted for energies, which are extrapolated from a Gaussian smearing of 0.2 eV. Each energy had a search for lower electronic states. rev-vdW-DF2's also tested for a magnet, and the other methods have spin only where it found one. Wavenumbers are with the slab held still, so by the reduced mass the stretch of a bond to one of its atoms is too low, by up to about half where that atom is much the lighter. Reactants and products are each at their lowest found, and apart, from runs that aren't among those timed here. Atoms count as bonded within 1.22 times the sum of their covalent radii plus 0.1 Å, and hollows of different stacking aren't told apart.", "search": "The learned potential PET-MAD began 36 scans and 80 guesses with the bonds half made, and refined the lowest. Another learned potential climbed from 32 copies of the lowest tops. DFT tried 3 of the lowest paths, and a lower one may exist. Moves between sites and conformers are taken to be faster than the step. One calculator jumped between all these structures, which is the likely cause of any warning on its trajectory's energy.", "known_errors": ["Against 15 barriers of small molecules on Ru, Rh, Ir and NiAl, derived from measurements (three are those of functionals that match molecular beams, one of them RPBE), the mean absolute error was 0.41 eV (46% of the mean size) in rev-vdW-DF2, 0.50 (55%) in r²SCAN+rVV10, 0.35 (39%) in optB88-vdW and 0.16 (18%) in RPBE. On average rev-vdW-DF2 put the 7 from the gas 0.56 eV (77%) too low, the 5 splittings on the surface 0.29 eV (31%) too low and the 3 recombinations 0.28 eV (22%) too high. In rev-vdW-DF2, 29 differences between them of over 0.2 eV (0.87 on average) were 58% off, and 86% had the right sign. So rev-vdW-DF2 missed our pass mark (0.2 eV and 25%, with differences under 50% off and 85% right in sign). RPBE met it. Trends between faces are barely tested. No measured case had a halogen, a precursor or a large ligand, or was on Mo or a silicide.", "In all 26 whole reactions that were checked against tabulated enthalpies (of metal halides, carbonyls and RuO₄), all four methods put the way from the gaseous precursor to the film too far uphill, by a mean 1.6 to 1.9 eV a molecule (47% to 57% of the mean size). Their spread doesn't show this error, and how it's shared among the steps is unknown.", "A random 162 steps were searched again on PET-MAD alone, about three times as hard and from another seed. In rev-vdW-DF2 its top was over 0.1 eV lower (about 14% of a typical barrier) in 24, and that much higher in 11. Only 10 of the lower ones were converged saddles that lead to the products, and those were at most 0.5 eV lower.", "As a test of the program alone, VASP made r²SCAN+rVV10 single points on the same structures for 1099 steps of smaller fragments without spin. Its barriers differed from our DFT code's by a mean 0.004 eV (0.6% of their mean size), and by at most 0.03."], "outcome": "On the lowest proposed path DFT couldn't converge this step's saddle, so the barrier is only an estimate, which may be too high or too low. The top is no stationary point: DFT relaxed it with its reacting coordinates held where PET-MAD's path was highest, and with springs on any other bond within the adsorbate that was about to part. ", "reaction_energy_eV": {"rev-vdW-DF2": 0.94, "r²SCAN+rVV10": 0.87, "optB88-vdW": 0.93, "RPBE": 0.38, "range": "0.56 eV, 72% of their mean size (0.07 eV without RPBE)", "signs": "agree"}, "in_rev-vdW-DF2": {"apart": {"AlH(CH3)2F*": "Al to 2 Al and 2 Ir; C to 1 Ir; F to 1 Al; H to 1 Ir", "IrF5*": "Ir to 1 Ir; F to 1 Al (×4)", "AlH(CH3)F*": "Al to 2 Al and 2 Ir; F to 1 Al; H to 1 Ir", "Ir(CH3)F5*": "F to 1 Al (×2); F to 1 Ir"}, "at_the_top": {"bonds_to_the_slab_Å": {"Al1–Ir(s)": [2.5, 2.62], "Al1–Al(s)": [2.74], "C2–Ir(s)": [2.32], "C2–Al(s)": [2.44], "H4–Ir(s)": [1.72], "F10–Al(s)": [1.89], "H11–Ir(s)": [1.64], "Ir12–Ir(s)": [2.52], "Ir12–Al(s)": [2.66, 2.71], "F13–Al(s)": [1.88], "F15–Al(s)": [1.8], "F16–Al(s)": [1.88], "F17–Al(s)": [1.79]}, "own_bonds_Å": {"C2–H4": 1.27, "Al1–C6": 1.95, "Al1–F10": 1.83, "Al1–H11": 1.9, "C2–Ir12": 2.32, "Ir12–F13": 2.24, "Ir12–F14": 1.98, "Ir12–F15": 2.27, "Ir12–F16": 2.08, "Ir12–F17": 2.28}, "bader_charge_e": -2.73, "bader_charges_e": {"Al1": 2.21, "C2": -0.42, "C6": -0.73, "F10": -0.94, "Ir12": 0.9, "F13": -0.75, "F14": -0.6, "F15": -0.82, "F16": -0.73, "F17": -0.82}, "work_function_eV": {"clean": 5.18, "with_it": 5.71}, "d_band_centre_of_the_bonded_atoms_when_clean_eV": -1.7, "largest_move_of_a_slab_atom_Å": 0.55, "wavenumbers_cm-1": "183i 104i 18 41 73 83 90 93 106 117 140 158 169 177 204 221 232 241 247 248 284 297 310 323 329 337 370 379 407 419 487 514 638 655 666 666 820 935 1112 1181 1308 1374 1396 1399 1721 1931 2929 2976 3001 3021 3055"}}, "notes": ["Whatever has over nine atoms other than H is in a wider cell than the rest. Each energy is taken against its own cell's clean slab."], "notes_on_the_results": {"doubts": ["AlH(CH3)F* is 1.16 eV higher in rev-vdW-DF2 in the lowest pose found with no bond past the usual limit."]}, "run_times": ["a search for a fragment's poses with the learned potential PET-MAD (123 atoms): 704 s on 16 vCPUs (AMD EPYC).", "a search for a step's saddles with the learned potential PET-MAD (129 atoms): 4,282 s on 16 vCPUs (AMD EPYC).", "rev-vdW-DF2 search for a saddle and its ends in our DFT code, with the learned potential PET-MAD choosing the steps (129 atoms): 3,356 s on 16 vCPUs (AMD EPYC).", "rev-vdW-DF2 relaxation of a slab in our DFT code (112 atoms): 81 s on 16 vCPUs (AMD EPYC).", "rev-vdW-DF2 single point on a slab in our DFT code, with a search for lower electronic states, 3 runs (112 to 129 atoms): 57 to 543 s each on 16 vCPUs (AMD EPYC).", "r²SCAN+rVV10 single point on a slab in our DFT code, with a search for lower electronic states, 2 runs (112 to 129 atoms): 200 to 245 s each on 16 vCPUs (AMD EPYC).", "optB88-vdW single point on a slab in our DFT code, with a search for lower electronic states, 2 runs (112 to 129 atoms): 75 to 195 s each on 16 vCPUs (AMD EPYC, Intel Xeon).", "RPBE single point on a slab in our DFT code, with a search for lower electronic states, 2 runs (112 to 129 atoms): 47 to 50 s each on 16 vCPUs (AMD EPYC).", "searches for saddles and their ends with a learned potential, and not DFT (129 atoms): 34 s on one shared H100.", "rev-vdW-DF2 force constants of an adsorbate by finite differences in our DFT code, 3 runs (129 atoms): 1,326 to 1,599 s each on 16 vCPUs (Intel Xeon)."]}